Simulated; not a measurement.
{"film": "amorphous In–Ga oxide (In:Ga = 1:5)", "defect": "an oxygen vacancy", "method": "Plane-wave PAW DFT in VASP 6.6.1, with the potentials In_d, Ga_d_GW, Zn, O and H, at 450 eV, in a periodic amorphous cell of about 72 metal atoms, made self-consistent at the one k-point (¼, ¼, ¼). Each run begins with a rough one in PBEsol, which in a charged cell gives a BRMIX warning, as it starts from neutral atoms. Every run is a single point at a structure that r²SCAN relaxed in our DFT code, in a cell that a learned potential had quenched. A defect's structure is a minimum from a search about one site. It needn't be the lowest there, nor its charge the stable one. The cell has one defect for about 100 O, and a uniform background cancels any charge. Its O are matched to the perfect film's by the least movement, which also names any vacant site, and a distance from the defect is from the nearest of that site and its H. r²SCAN and LAK are meta-GGAs, and HSE06 is a screened hybrid. A hyperfine coupling, as ESR or ENDOR sees it, is between the cell's one unpaired electron and a nucleus, with the atoms at rest, scalar relativity and no spin–orbit coupling. It has an isotropic (Fermi contact) part and a dipolar one, and its principal values include both. The core's polarisation is included for O, and left out for the metals. The nuclear g-factors are 5.586 for ¹H, −0.758 for ¹⁷O, 1.231 for ¹¹⁵In, 1.344 for ⁶⁹Ga and 0.350 for ⁶⁷Zn, from PySCF's table. An atom's spin is that within its own sphere, so the atoms' spins add up to less than one, and H's small sphere holds only about 37% of a neutral H atom's. The spread is the share of the atoms over which the spin lies, by the participation ratio of their spins' sizes. The pattern's standard deviation is that in field of all the ESR lines together, resolved splittings included, from the couplings of all the cell's In, Ga and H, taken as those isotopes, over all directions, at a g of 2 and in a much greater field. It isn't one line's width, and where one nucleus gives most of it, ESR may see separate lines. In, Ga and Zn count as bonded to O within 2.65, 2.35 and 2.5 Å, and to H within 2.45, 2.2 and 2.25, and H to O within 1.3.", "film's_making": "The film is modelled by 8 cubic, periodic and stoichiometric cells of 180 atoms, with no surface and no hydrogen of their own. A learned potential cooled each from a melt, at 10 K/ps from 1,900 to 700 K, at no pressure. r²SCAN relaxed the cells to zero pressure, though a cube keeps a shear stress of about 1 GPa, and aged them: it put a vacancy (neutral, and +2) or a proton at each O, or a hydride beside each metal atom, relaxed, undid that and relaxed again, and kept any form that was over 0.04 eV lower with no O–O or metal–metal bond. A wider search can still find lower ones. A sputtered or ALD film isn't made so, and its structure may differ.", "known_errors": "Such a form is almost never the stable one, and many sites have none. Of about 2,100, 99% lay over the mean of the two neighbouring charges in HSE06, and a neutral H atom by 1.7 to 3.2 eV. In eight small radicals in r²SCAN, each element's largest principal values were on average within 3% of those of PySCF with all electrons. In another, whose spin lies in a p orbital of O, r²SCAN's isotropic part there was 50% too large, and HSE06's 4%. At a Zn with spin in its d shell, the core's term that is left out can exceed the isotropic coupling. In six defects' cells in r²SCAN, four k-points moved the largest isotropic coupling by at most 3%, though in three the gap closed, so a larger cell, which wasn't tried, might not hold the electron so. LAK's and HSE06's values are at r²SCAN's structure, and would differ at their own. No second code has repeated a film.", "lab_check": "Against the largest principal values at ten nuclei, of interstitial Zn in ZnSe, H in CaF₂, muonium in MgO and the radicals ZnH, GaO and InO, HSE06's median miss was 5%, with eight within 30%, which passes our bars of 15% and three quarters. r²SCAN's was 5%, and LAK's 6%. But the only Ga and In among them, in GaO and InO, were 46 and 68% too small in HSE06, 30 and 44% in r²SCAN, and 10 and 12% in LAK. We found no measured coupling of a vacancy, or in a film.", "series": "Hyperfine couplings: oxygen vacancies in amorphous In–Ga oxide (In:Ga = 1:5)", "cell": {"name": "cell 1, site 114, from a later search", "atoms_with_no_defect": "In12 Ga60 O108", "side_Å": 12.97, "film's_density_g/cm³": 5.5}, "charge": "+1", "metals_about_the_vacant_site_in_the_perfect_film": "Ga3", "atoms_within_4_Å_of_the_defect_or_described_below,_by_their_numbers_in_this_cell,_xyz_in_Å": "the vacant site: 0.00 0.00 0.00; Ga 36: 1.31 -0.30 -1.24; Ga 38: 0.23 0.12 2.20; Ga 52: -1.48 0.80 -1.47; O 104: -2.05 -0.90 -0.98; O 120: 1.70 1.11 1.61; O 108: -0.44 2.28 -1.17; O 87: -0.06 -0.07 -2.61; O 146: 1.04 -2.14 -1.23; Ga 12: -0.77 -2.14 -1.49; O 172: 0.39 -1.82 2.18; O 114: -1.56 0.44 2.39; O 92: -2.68 1.65 -0.10; Ga 19: 1.73 2.80 0.77; O 142: -1.27 -3.28 -0.06; O 130: 3.02 -0.04 -1.81; O 148: 2.12 2.64 -1.04; O 99: 0.11 3.43 1.28; Ga 39: -0.16 -3.41 1.42; In 3: -3.69 0.52 1.28; In 11: -1.60 3.64 -0.02; In 2: 2.02 -4.05 -1.09; Ga 40: 0.35 0.71 -4.29; In 10: 4.48 -1.60 -1.84", "electrons": "one more than O²⁻, OH⁻, H⁻ and H₂ need", "spin's_spread": {"r²SCAN": 0.025, "LAK": 0.025, "HSE06": 0.023}, "atom_with_the_most_spin_in_its_sphere": {"r²SCAN": "Ga 36", "LAK": "Ga 36", "HSE06": "Ga 36"}, "nuclei,_which_are_any_H_and_the_atoms_with_the_most_spin_or_contact_density": [{"nucleus": "⁶⁹Ga of atom 36", "neighbours": "O at 1.82, 1.86 and 1.95 Å; nearest metal Ga at 2.79 Å", "from_the_defect_Å": 1.83, "in_the_perfect_film": "O at 1.79, 1.84, 1.85 and 1.90 Å; nearest metal Ga at 2.73 Å", "moved_from_there_Å": 0.09, "spin_in_s,_p_and_d": {"r²SCAN": "0.160 0.119 0.000", "LAK": "0.165 0.118 -0.001", "HSE06": "0.165 0.120 0.004"}, "isotropic_coupling_MHz": {"r²SCAN": 3151, "LAK": 3293, "HSE06": 3226}, "principal_values_MHz": {"r²SCAN": [3076, 3079, 3298], "LAK": [3213, 3216, 3450], "HSE06": [3148, 3151, 3378]}}, {"nucleus": "¹⁷O of atom 146", "neighbours_(and_how_many_O_each_metal_has)": "Ga at 1.83 Å (4 O), Ga at 1.86 Å (3 O), In at 2.15 Å (6 O)", "from_the_defect_Å": 2.68, "in_the_perfect_film": "Ga at 1.84 Å (4 O), Ga at 1.85 Å (4 O), In at 2.11 Å (6 O)", "moved_from_there_Å": 0.16, "spin_in_s,_p_and_d": {"r²SCAN": "0.008 0.051 0.000", "LAK": "0.008 0.056 0.000", "HSE06": "0.008 0.049 0.000"}, "isotropic_coupling_MHz": {"r²SCAN": -73.9, "LAK": -74.5, "HSE06": -74.8}, "principal_values_MHz": {"r²SCAN": [-62.9, -63.5, -95.4], "LAK": [-63.5, -64.1, -96.0], "HSE06": [-63.8, -64.5, -96.1]}}, {"nucleus": "¹⁷O of atom 87", "neighbours_(and_how_many_O_each_metal_has)": "Ga at 1.89 Å (4 O), Ga at 1.95 Å (3 O), Ga at 2.02 Å (5 O)", "from_the_defect_Å": 2.61, "in_the_perfect_film": "Ga at 1.86 Å (4 O), Ga at 1.90 Å (4 O), Ga at 2.10 Å (6 O)", "moved_from_there_Å": 0.04, "spin_in_s,_p_and_d": {"r²SCAN": "0.009 0.049 0.000", "LAK": "0.008 0.050 0.000", "HSE06": "0.009 0.048 0.000"}, "isotropic_coupling_MHz": {"r²SCAN": -79, "LAK": -79, "HSE06": -82}, "principal_values_MHz": {"r²SCAN": [-69, -70, -99], "LAK": [-69, -69, -98], "HSE06": [-71, -72, -103]}}, {"nucleus": "⁶⁹Ga of atom 40", "neighbours": "O at 1.82, 1.85, 1.86 and 1.89 Å; nearest metal Ga at 3.09 Å", "from_the_defect_Å": 4.36, "in_the_perfect_film": "O at 1.82, 1.85, 1.86 and 1.87 Å; nearest metal Ga at 3.06 Å", "moved_from_there_Å": 0.02, "spin_in_s,_p_and_d": {"r²SCAN": "0.005 0.004 0.001", "LAK": "0.005 0.004 0.001", "HSE06": "0.005 0.004 0.001"}, "isotropic_coupling_MHz": {"r²SCAN": 103, "LAK": 91, "HSE06": 92}, "principal_values_MHz": {"r²SCAN": [99, 100, 109], "LAK": [88, 88, 98], "HSE06": [88, 89, 98]}}, {"nucleus": "¹¹⁵In of atom 2", "neighbours": "O at 2.05, 2.14, 2.14, 2.15, 2.44 and 2.54 Å; nearest metal Ga at 2.94 Å", "from_the_defect_Å": 4.66, "in_the_perfect_film": "O at 2.06, 2.11, 2.14, 2.14, 2.42 and 2.54 Å; nearest metal Ga at 2.92 Å", "moved_from_there_Å": 0.03, "spin_in_s,_p_and_d": {"r²SCAN": "0.005 0.003 0.002", "LAK": "0.004 0.003 0.002", "HSE06": "0.005 0.003 0.002"}, "isotropic_coupling_MHz": {"r²SCAN": 143, "LAK": 115, "HSE06": 125}, "principal_values_MHz": {"r²SCAN": [138, 139, 152], "LAK": [110, 111, 124], "HSE06": [120, 121, 134]}}, {"nucleus": "¹¹⁵In of atom 10", "neighbours": "O at 2.08, 2.12, 2.14, 2.23 and 2.25 Å; nearest metal Ga at 3.09 Å", "from_the_defect_Å": 5.1, "in_the_perfect_film": "O at 2.08, 2.09, 2.15, 2.22 and 2.26 Å; nearest metal Ga at 3.08 Å", "moved_from_there_Å": 0.05, "spin_in_s,_p_and_d": {"r²SCAN": "0.003 0.000 0.001", "LAK": "0.002 0.000 0.001", "HSE06": "0.003 0.001 0.001"}, "isotropic_coupling_MHz": {"r²SCAN": 86.9, "LAK": 64.5, "HSE06": 70.1}, "principal_values_MHz": {"r²SCAN": [85.5, 85.8, 89.4], "LAK": [63.0, 63.3, 67.1], "HSE06": [68.5, 68.7, 72.9]}}], "ESR_pattern's_standard_deviation_mT": {"whole": {"r²SCAN": 127.4, "LAK": 132.5, "HSE06": 129.9}, "without_the_nucleus_that_adds_most": {"r²SCAN": 19.1, "LAK": 15.0, "HSE06": 16.1}}, "run_times": ["r²SCAN single point with spin, and hyperfine couplings, in VASP (179 atoms): 1,603 s on 16 vCPUs (Intel Xeon).", "LAK single point with spin, and hyperfine couplings, in VASP (179 atoms): 2,646 s on 16 vCPUs (AMD EPYC).", "HSE06 single point with spin, and hyperfine couplings, in VASP (179 atoms): 3,889 s on 32 vCPUs (Intel Xeon)."]}